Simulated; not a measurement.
{"formula": "Ba3Mo2O2(PO4)4", "space_group": "P-1", "property": "effective masses", "method": {"name": "r²SCAN+U without spin–orbit coupling or phonons, as the bare bands' conductivity masses, averaged over each edge's carriers at 300 K", "program": "The DFT code and BoltzTraP2 26.3.1"}, "notes": ["A carrier's mass is the harmonic mean over directions.", "The distance to the next band is the least at one k-point, among the states within 0.1 eV of the edge.", "A density-of-states mass is that of one band with both spins which would hold as many carriers.", "The moments are held in their order, which a real crystal may have lost at 300 K. Another order, even of nearly the same energy, can halve or double a heavy mass.", "Values are capped at 50 mₑ. A heavier mass is only rough, and the interpolation's noise can make it far too light.", "These masses can depend strongly on the U, and with the same U two codes differed by a quarter in one of our tests. Real carriers in such a crystal may hop as small polarons, which are left out.", "Coordinates of k are in the reciprocal axes of the conventional cell.", "The remaining notes are on the crystal's structure and ground state.", "The gap in r²SCAN+U may be too narrow, but a U on Mo or W can also open a gap in a crystal that is really a metal.", "r²SCAN+U can choose the wrong magnetic order, or give one to a crystal that really has none.", "A U can give moments to a compound with one d electron that really has none, as it does the metal SrVO₃, and VO₂, whose ions really pair."], "caution": "Some of these results are doubtful; see the notes after them.", "values": {"electron_mass_mₑ": 19, "electron_masses_by_direction_mₑ": {"at 2° from b": 8.1, "at 2° from the normal to the bc plane": 30, "normal to the ab plane": "over 50"}, "electron_density_of_states_mass_mₑ": 7.4, "effective_density_of_conduction_states_at_300_K_per_cm3": 5.1e+20, "conduction_bottom_at": "near k = (−0.3, 0.18, 0.26)", "distance_to_the_next_conduction_band_of_its_spin_eV": 0.01, "distance_to_the_conduction_bottom_of_the_other_spin_eV": 0.6, "hole_mass_mₑ": 14, "hole_masses_by_direction_mₑ": {"along a": 4.8, "at 3° from the normal to the ac plane": "over 50", "normal to the ab plane": "over 50"}, "hole_density_of_states_mass_mₑ": 5.5, "effective_density_of_valence_states_at_300_K_per_cm3": 3.3e+20, "valence_top_at": "zone-boundary point k = (0.5, 0, 0.5)", "distance_to_the_next_valence_band_of_its_spin_eV": 0.01, "distance_to_the_valence_top_of_the_other_spin_eV": 1.06}, "structure": {"cell": {"a": 4.841, "b": 9.247, "c": 17.949, "alpha": 88.02, "beta": 88.24, "gamma": 78.39}, "sites": [["Ba", "2i", 0.0387, 0.41, 0.3471], ["Ba", "2i", 0.2781, 0.9959, 0.7491], ["Ba", "2i", 0.403, 0.5951, 0.1455], ["Mo", "2i", 0.1947, 0.2351, 0.5525], ["Mo", "2i", 0.3304, 0.7731, 0.9482], ["P", "2i", 0.1305, 0.2635, 0.178], ["P", "2i", 0.1976, 0.1539, 0.9307], ["P", "2i", 0.2595, 0.8595, 0.5651], ["P", "2i", 0.3672, 0.7119, 0.3207], ["O", "2i", -0.006, 0.7995, 0.5426], ["O", "2i", 0.0069, 0.8244, 0.877], ["O", "2i", 0.0193, 0.5768, 0.8125], ["O", "2i", 0.112, 0.8423, 0.0425], ["O", "2i", 0.158, 0.0184, 0.5911], ["O", "2i", 0.1574, 0.176, 0.2522], ["O", "2i", 0.1719, 0.6981, 0.3892], ["O", "2i", 0.192, 0.2334, 0.855], ["O", "2i", 0.2287, 0.412, 0.5342], ["O", "2i", 0.2318, 0.8146, 0.2584], ["O", "2i", 0.2955, 0.5951, 0.963], ["O", "2i", 0.3334, 0.2388, 0.9874], ["O", "2i", 0.3536, 0.9937, 0.9243], ["O", "2i", 0.3763, 0.2252, 0.6537], ["O", "2i", 0.3968, 0.7611, 0.6285], ["O", "2i", 0.438, 0.2664, 0.1481], ["O", "2i", 0.4438, 0.8616, 0.4942], ["O", "2i", 0.4729, 0.5545, 0.2935]], "relaxed_in": "r²SCAN+U (U = 2.7 eV on Mo)", "starting_structure": "a calculated one from the Materials Project"}, "ground_state": {"method": "r²SCAN+U", "program": "dft", "energy_above_hull_meV_per_atom": 0, "magnetic_order": "ferromagnetic", "kind_of_order_is_decided_in_this_method": false}, "notes_on_the_results": {"notes": ["Electrons, whose edge lies at a point near k = (−0.3, 0.18, 0.26): 8.11 mₑ at 2° from b, 30.1 at 2° from the normal to the bc plane and 4400 normal to the ab plane, with a harmonic mean of 19.1. Their density-of-states mass, that of one band with both spins which would hold as many carriers as all their valleys do, is 7.42 mₑ. At the edge's own wavevector, the next band of its spin lies 0.10 eV higher. Among the states within 0.1 eV of the edge, that vertical distance falls to about 0.01 eV. The other spin's edge lies about 0.60 eV higher.", "Holes, whose edge lies at the zone-boundary point k = (0.5, 0, 0.5): 4.81 mₑ along a, 190 at 3° from the normal to the ac plane and 4100 normal to the ab plane, with a harmonic mean of 14.1. Their density-of-states mass, that of one band with both spins which would hold as many carriers as all their valleys do, is 5.53 mₑ. At the edge's own wavevector, the next band of its spin lies 0.04 eV lower. Among the states within 0.1 eV of the edge, that vertical distance falls to about 0.01 eV. The other spin's edge lies about 1.06 eV lower.", "The remaining notes are on the crystal's structure and ground state.", "The magnetic order is undecided, since the lowest states are too close to rank with confidence."], "on_the_method": {"known_error": "We have no test on magnets or on bands as narrow as its electrons' and holes', whose masses depend strongly on the functional and the U, and whose real carriers often hop as small polarons."}}, "run_times": {"this_property": ["r²SCAN+U single point with band energies, 7 runs (54 atoms, 56 k-points, spin-polarised): from 88 s (bands at 1 k-point) to 5.5 min (bands at 160 k-points) on 16 vCPUs (AMD EPYC), summing to 27 min.", "BoltzTraP2, band interpolation and Boltzmann transport (54 atoms, 12 bands, 194 irreducible k-points): 5 s on 4 vCPUs (AMD EPYC).", "Together these used 7.1 vCPU-hours."]}}